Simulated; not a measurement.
{"formula": "Y3Bi2Sb", "space_group": "P-3m1", "property": "relaxed structure and formation energy", "method": {"name": "r²SCAN+rVV10", "program": "our DFT code", "known_error": "On compounds with a large volume per atom in our tests, it missed measured formation enthalpies by 0.06 eV per atom and volumes by 1.7% on average. Its competing phases and elements may have used one too. Put on one zero, their energies agreed within 0.13 meV per atom in nine of ten, but about one magnetic run in fifty ended in another state."}, "notes": ["A learned potential took the relaxation's first steps, and DFT finished it. No distortion of lower symmetry was looked for, except any that an order of spins or orbitals brings, so the crystal may be unstable against one.", "The values with spin–orbit coupling rest on a further run, with no atom moved. All the others leave it out. In our tests on six compounds, our DFT code and VASP differed by 0.01 eV per atom on average in the coupling's effect on the formation energy.", "The hull is built from a list of measured and predicted phases of these elements, in the same method. Most of those were relaxed by a learned potential and then loosely by DFT, which in a few left the potential's cell as it was.", "In our tests the cohesive energies of 22 transition metals missed by 0.4 eV per atom on average, and a compound carries its elements' errors in proportion.", "Without spin–orbit coupling, which lowers free atoms of Tl, Pb, Bi and Po, the cohesive energy is too high.", "The states at the Fermi level are averaged over about 0.1 eV.", "A label such as Y1 counts that element's sites, in the structure's order.", "The formation energy is relative to hcp Y (ferromagnetic in r²SCAN+rVV10, unlike the real metal; the moments lower that metal by about 40 meV per Y atom), rhombohedral Bi and rhombohedral Sb.", "Our list of phases has no other structure of this formula, so none was compared."], "values": {"formation_energy_eV_per_atom": -1.228, "energy_above_hull_meV_per_atom": 1, "cohesive_energy_eV_per_atom": 4.71, "band_gap_eV": 0.0, "states_at_fermi_level_per_eV_per_atom": 0.12, "unenhanced_sommerfeld_coefficient_mJ_per_K2_per_mol_of_atoms": 0.27, "density_g_per_cm3": 7.3, "volume_Å3_per_atom": 30.58, "magnetic_order": "none", "formation_energy_with_spin_orbit_eV_per_atom": -1.218, "band_gap_with_spin_orbit_eV": 0.0, "states_at_fermi_level_with_spin_orbit_per_eV_per_atom": 0.14, "dimensions_of_bonding": 3, "is_polar": false, "nearest_neighbours_Å": {"Y–Sb": 3.1, "Y–Bi": 3.14}, "neighbours": {"Y1": "6 Bi at 3.14 Å [octahedron]", "Y2": "3 Sb at 3.10 Å and 3 Bi at 3.14 Å", "Bi": "6 Y at 3.14 Å [octahedron]", "Sb": "6 Y at 3.10 Å [octahedron]"}, "lowest_mixture_of_other_formulas": [{"formula": "YBi", "space_group": "Fm-3m", "share_of_atoms": 0.583, "formation_energy_eV_per_atom": -1.141, "structure_is_from": "the Materials Project"}, {"formula": "Y5BiSb4", "space_group": "R-3m", "share_of_atoms": 0.417, "formation_energy_eV_per_atom": -1.352, "structure_is_by_analogy": true}], "energy_above_that_mixture_meV_per_atom": 1}, "structure": {"cell": {"a": 4.419, "c": 10.85}, "sites": [["Y", "1a", 0, 0, 0], ["Y", "2d", "1/3", "2/3", 0.3378], ["Bi", "2d", "1/3", "2/3", 0.8316], ["Sb", "1b", 0, 0, 0.5]], "relaxed_in": "r²SCAN+rVV10", "before_relaxation": {"source": "a calculated one from the Open Quantum Materials Database", "space_group": "P-3m1", "cell": {"a": 4.435, "c": 10.878}, "sites": [["Y", "1a", 0, 0, 0], ["Y", "2d", "1/3", "2/3", 0.3383], ["Bi", "2d", "1/3", "2/3", 0.8318], ["Sb", "1b", 0, 0, 0.5]]}}, "notes_on_the_results": {"notes": ["The relaxed crystal is itself among the listed phases, one from OQMD.", "No lower state came from starting with parallel spins.", "Its electrons could fill whole bands, but these overlap the next by at least 0.96 eV."]}, "run_times": {"relaxation_and_ground_state": ["The learned potential PET-MAD, first guess at the structure, which DFT may not use (6 atoms): 24 s on 4 vCPUs (AMD EPYC).", "Our DFT code, r²SCAN+rVV10 single point, 5 runs (6 atoms): from 7 s (75 k-points, spin-polarised) to 14 s (605 k-points) on 4 vCPUs (AMD EPYC), summing to 53 s.", "Our DFT code, r²SCAN+rVV10 relaxation (6 atoms, 243 k-points, 4 steps): 9 s on 16 vCPUs (AMD EPYC).", "Our DFT code, r²SCAN+rVV10 single point with band energies (6 atoms, 243 k-points, bands at 139 k-points): 9 s on 16 vCPUs (AMD EPYC).", "Our DFT code, r²SCAN+rVV10 single point with density of states (6 atoms, 144 k-points, 1,152-point k-mesh for the density of states): 10 s on 16 vCPUs (AMD EPYC).", "Our DFT code, r²SCAN+rVV10+SOC single point with density of states (6 atoms, 144 k-points, 1,152-point k-mesh for the density of states): 17 s on 16 vCPUs (AMD EPYC).", "Together these used 17 vCPU-minutes."]}}